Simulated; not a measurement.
{"formula": "Sr(BF4)2", "space_group": "C2/m", "property": "orbital make-up of the electronic states", "method": {"name": "r²SCAN, with Löwdin's projections of the states", "program": "our DFT code", "known_error": "In our tests on 61 crystals, our DFT code and VASP agreed within 0.05 eV on a centre and 1 point on a share nine times in ten, but another choice of orbitals often changes a share by 10 to 60% of itself, and typically moves a centre by 0.1 eV, or by 0.3 for an early metal's d and 0.7 for a metal's p."}, "notes": ["Our DFT code projects the states on free atoms' orbitals, made orthogonal by Löwdin's method, and our own script averages over energy, so counts and shares are approximate.", "A shell's centre is the mean energy of the middle 80% of its filled states, over all its element's atoms, and its marks are the means around their 10% and 90% points. Its count includes its share of the bonds, so a formally empty shell has one too.", "What a shell has below the lowest energy that is counted, as in the 2s bands of N, O and F, is left out, so its count can be short.", "Energies are from the valence-band top, and states are counted down to −12 eV. A shell may have gaps between its marks, so its centre is a mean and needn't be a level. Weight in a distant band can pull a mark far out, and the centre too.", "The shares of the highest filled and the lowest empty state are means over any states that are degenerate with them. Those within 0.3 eV can differ, since a flatter band nearby can outweigh that state.", "The empty d shell of Sr is projected on for the shares, and not for the counts.", "The d shell of Sr is wide enough to take in part of the neighbours' states, so its weight in the filled states can be too high.", "The remaining notes are on the crystal's structure and ground state.", "The gap of a halide in r²SCAN is typically 25 to 35% too narrow, by our tests."], "caution": "Some of these results are doubtful; see the notes after them.", "structure": {"cell": {"a": 9.487, "b": 4.939, "c": 6.065, "beta": 113.68}, "sites": [["Sr", "2a", 0, 0, 0], ["B", "4i", 0.2058, 0, 0.6929], ["F", "4i", 0.1613, 0, 0.4442], ["F", "4i", 0.3679, 0, 0.8102], ["F", "8j", 0.148, 0.2278, 0.7658]], "relaxed_in": "r²SCAN", "starting_structure": "a calculated one from the Alexandria database"}, "values": {"filled_shells": {"B 2p": {"electrons_per_atom": 0.8, "centre_eV": -4.16, "lower_mark_eV": -4.5, "upper_mark_eV": -3.4}, "F 2p": {"electrons_per_atom": 5.6, "centre_eV": -1.91, "lower_mark_eV": -4.8, "upper_mark_eV": -0.2}}, "shares_within_0.3_eV_of_the_valence_band_top_percent": {"F 2p": 99}, "shares_within_0.3_eV_of_the_conduction_band_bottom_percent": {"Sr 4d": 13, "F 2p": 2, "B 2p": 1, "the rest": 84}, "shares_of_the_highest_filled_state_percent": {"F 2p": 100}, "shares_of_the_lowest_empty_state_percent": {"Sr 4d": 9, "F 2p": 1, "the rest": 90}}, "ground_state": {"method": "r²SCAN", "program": "our DFT code", "energy_above_hull_meV_per_atom": 28, "magnetic_order": "none"}, "notes_on_the_results": {"notes": ["The rest of the states lies in shells that aren't named, such as most elements' outer s, or in no orbital, as between the atoms. At the conduction-band bottom it is so large that the named shells are a poor description. Most metals' empty p shells aren't projected on, so their neighbours' counts and shares take in part of that weight.", "The remaining notes are on the crystal's structure and ground state.", "The crystal lies 28 meV per atom above another structure of this formula, in space group Pbca."]}, "run_times": {"this_property": ["Our DFT code, r²SCAN single point with density of states, 2 runs (11 atoms, 180 k-points, 1,690-point k-mesh for the density of states): 16 to 17 s each on 16 vCPUs (AMD EPYC).", "Of these, the runs added for the analysis of the shells (methods run: r²SCAN) used 4.3 vCPU-minutes.", "Of these, the runs added for the analysis of the band edges (methods run: r²SCAN) used 4.5 vCPU-minutes.", "A calculation may also rest on runs that weren't added for it."]}}